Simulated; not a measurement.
{"material": "amorphous Sb₃₂Ge₅Se₆₃", "nominal_atomic_percent": {"Ge": 5.0, "Sb": 32.0, "Se": 63.0}, "how_its_cells_were_made": "A learned potential (a NEP) cooled 6 melts of about 100 atoms (starting temperature 1200 K) at 0.7 K/ps, under 0.3 GPa, and another, PET-MAD, annealed them. VASP, in r²SCAN+rVV10 without spin, then relaxed each glass's atoms and volume at 0 K. The melts were cooled under a load, which was chosen to bring six trial glasses near their measured densities. So fast a quench leaves more disorder than a real glass has, and the composition may really crystallise or unmix.", "cell": "Number 3 of 6. One cell's values scatter about the glass's.", "atoms_in_the_cell": {"Ge": 5, "Sb": 32, "Se": 63}, "structure": {"method": "A learned potential's quench, last relaxed in r²SCAN+rVV10 by our DFT code.", "cubic_cell_side_angstrom": 14.462, "positions_angstrom": {"Ge": [[0.14, 5.83, 12.6], [9.92, 9.96, 10.38], [0.9, 0.02, 3.33], [8.9, 0.24, 13.9], [6.54, 4.02, 10.37]], "Sb": [[9.76, 6.54, 5.52], [2.22, 6.06, 5.41], [11.39, 13.15, 9.25], [13.44, 8.24, 5.49], [13.11, 0.95, 0.76], [4.52, 9.51, 1.04], [6.14, 6.92, 8.33], [13.14, 10.11, 11.25], [4.97, 10.01, 10.83], [7.13, 9.89, 5.93], [1.77, 10.29, 13.65], [3.04, 1.07, 6.6], [5.17, 5.91, 1.86], [11.08, 2.08, 12.03], [12.62, 4.33, 3.78], [0.21, 11.05, 2.56], [4.11, 13.48, 10.5], [7.59, 1.64, 5.35], [0.68, 2.11, 9.78], [5.51, 13.05, 6.09], [10.13, 10.63, 0.56], [5.1, 1.83, 13.16], [7.91, 7.92, 13.3], [1.77, 9.58, 7.14], [7.52, 12.85, 3.17], [11.58, 5.69, 14.2], [8.47, 4.42, 2.39], [2.91, 5.41, 10.29], [10.4, 4.57, 9.05], [1.57, 3.64, 2.26], [11.94, 1.77, 6.75], [11.17, 10.92, 4.38]], "Se": [[0.77, 3.8, 7.79], [2.75, 12.92, 3.49], [8.74, 4.52, 11.14], [12.63, 1.76, 9.41], [13.35, 13.22, 3.33], [6.08, 1.73, 10.75], [13.29, 0.78, 12.66], [5.61, 10.96, 7.75], [0.1, 7.7, 7.79], [10.95, 11.33, 12.08], [3.65, 11.8, 0.27], [5.62, 0.47, 3.89], [1.5, 3.85, 12.92], [9.47, 11.44, 8.61], [7.55, 6.91, 2.28], [3.49, 7.06, 8.34], [4.13, 4.83, 4.07], [6.19, 7.46, 5.78], [2.6, 8.54, 4.84], [10.16, 13.27, 0.88], [11.6, 13.68, 6.69], [13.59, 3.57, 1.1], [3.11, 3.52, 7.62], [13.83, 6.98, 0.05], [7.8, 4.33, 4.9], [11.02, 9.04, 6.24], [9.16, 6.64, 8.08], [10.55, 7.98, 13.49], [6.62, 14.45, 14.42], [11.14, 6.15, 2.74], [5.25, 5.6, 11.59], [4.74, 8.51, 13.07], [3.15, 0.22, 12.65], [2.66, 11.32, 10.63], [11.08, 1.87, 3.95], [6.25, 4.3, 8.04], [12.0, 5.43, 6.27], [1.52, 7.32, 11.39], [12.61, 5.03, 11.67], [8.21, 13.06, 5.69], [7.92, 8.77, 10.78], [5.63, 11.04, 4.02], [9.97, 2.3, 0.01], [2.06, 8.62, 1.23], [6.14, 12.16, 11.55], [5.49, 0.6, 7.76], [13.66, 11.85, 9.42], [1.28, 0.64, 1.05], [9.6, 2.38, 7.82], [1.5, 0.03, 8.43], [2.73, 12.62, 5.8], [7.69, 10.38, 14.19], [2.71, 4.87, 0.19], [0.53, 5.89, 3.3], [9.01, 10.28, 3.08], [12.53, 9.52, 2.68], [14.3, 10.76, 5.77], [14.16, 11.59, 14.46], [8.94, 1.24, 3.12], [6.12, 3.58, 1.45], [0.69, 1.73, 4.89], [11.67, 8.47, 9.84], [9.36, 0.11, 11.6]]}}, "density": {"method": "The volume that VASP's r²SCAN+rVV10 gave after the learned potential's quench.", "known_error": "It was about 4% under the measured density in 32 chalcogenide glasses and films.", "g_per_cm3": 5.07}, "thermal_conductivity": {"method": "Calculated by the harmonic theory of Allen and Feldman, in r²SCAN+rVV10 without spin, by our plane-wave PAW DFT code. That relaxed the cell's atoms again at its volume, to 0.003 eV/Å, and found its force constants by perturbation theory, at 300 eV and Γ. They were interpolated to 4×4×4 wavevectors. The long-ranged forces of the Born charges are left out in this cell, where the filled and empty levels at that k-point, which may be a defect's, lie within 0.5 eV, and the levels there are smeared by 0.05 eV. A mode's diffusivity sums its couplings to the others by the heat flux, and we gave that sum's delta function a Gaussian's standard deviation of 0.34 meV, which is four spacings of the lower half of the modes. The modes have Bose–Einstein statistics, and the structure is frozen at every temperature. Anharmonicity, the long free paths of sound waves, any electrons' heat and a film's interfaces are left out.", "known_error": "It usually reads low, and it failed its check on changes. For about 35 chalcogenide glasses and films at room temperature, it gave a median of about 0.75 of the measured value, and 0.6 to 1.15 for eight in ten. Most bulk selenides read about 0.7, as did Ge₂Sb₂Te₅, the best-measured film, while one laboratory's films and two Te-rich glasses mostly read high. It followed the changes among bulk Ge–Ga–Se glasses, but among like tellurides it did worse than assuming none. Other temperatures are unchecked, and many such glasses soften or crystallise below 600 K.", "cautions": ["Some of these results are doubtful; see the notes after them."], "at_300_k_w_per_m_k": 0.173, "along_x_y_and_z_at_300_k_w_per_m_k": [0.175, 0.167, 0.178], "by_temperature_w_per_m_k": {"100 K": 0.158, "150 K": 0.167, "200 K": 0.17, "250 K": 0.172, "300 K": 0.173, "400 K": 0.174, "500 K": 0.174, "600 K": 0.175}, "notes_on_the_results": {"cautions": ["In this cell, some interpolated modes away from Γ are imaginary, and are left out.", "In this cell, halving or doubling the Gaussian changes the value at 300 K by 15%.", "In this cell, halving or doubling the Gaussian changes the value at 100 K by 17%."]}}, "run_times": ["r²SCAN+rVV10 relaxation, perturbation theory and Allen–Feldman sums in our DFT code (100 atoms): 938 s on 16 vCPUs (AMD EPYC)."]}